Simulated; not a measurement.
{"material": "amorphous Ga₀.₈Al₀.₂O₁.₅ on 4H-SiC", "family": "amorphous insulators on GaN and silicon carbide", "design": {"channel": "4H-SiC", "host": "Ga", "guest": "Al", "share": 0.2, "nitrogen": 0}, "what": "one periodic stack of amorphous Ga₀.₈Al₀.₂O₁.₅ and 4H-SiC(0001), with two interfaces", "formula": "Al9Ga37C120H24O81Si120", "method": "Quenched from the melt with the learned potential PET-MAD, and partly relaxed in r²SCAN with the channel's inner planes held. The barriers use this stack's line-up, HSE06 edges for the channel, and dielectric-dependent PBE0 edges for the vibrating glass. The channel is two mirrored halves, whose backs are capped with hydrogen and face each other across a gap.", "check_against_measurements": {"summary": "Barriers for holes were compared with 18 photoemission values from three groups, mostly of simple oxides on GaN. A change of insulator within one group's values was 0.63 eV off, against 1.03 eV for predicting no change, but among the metal oxides alone it was hardly better than predicting no change. Barriers for electrons failed the same check (1.6 eV off, no better than no change), and oxynitrides, the interface's own dipole and the other properties are unchecked.", "properties": {"barrier for holes": {"bar": "missed, with an error in a change of 0.63 eV, where 0.5 was allowed and predicting no change gives 1.03", "least_change_taken_as_resolved": "0.65 eV"}}, "failed": {"barrier for electrons": "an error in a change of 1.63 eV, against a bar of 0.50 and 1.60 for predicting no change"}}, "known_limit": "Against 12 measured cases on GaN and SiC, ten of this method's conduction edges were within about 0.8 eV, as often high as low. MgO's was about 3 eV too low, and that of an oxide of Al and Ti 1.5 eV too high. So a change in the barrier for electrons between insulators was no better than predicting none.", "caveats": ["By our own rule, a cell is partly crystallised if its cations' strongest Bragg peak is over half a perfect crystal's. Glassy ones have 0.15 to 0.4 of it, and some lie between.", "The hybrid's gaps of these glasses can miss those of real films by about 2 eV either way. Silica's is 9.9 eV against a measured 8.9 (Afanas'ev and Stesmans, 2000), and MgO's barriers on GaN are 2.3 eV for holes and 0.1 for electrons, against a measured 1.2 and 2.8 (Supardan and colleagues, 2019)."], "quench_ps": 13.8, "partly_crystallised": false, "strongest_bragg_peak_of_the_cations": 0.266, "barriers_ev": {"electrons": -0.855, "holes": 2.732}, "r2scan_gap_at_one_k_point_ev": 1.263, "largest_force_left_ev_angstrom": 0.054, "structure_from_learned_potential": {"lattice_angstrom": [[9.228, 5.328, 0.0], [-9.228, 5.328, 0.0], [0.0, 0.0, 44.591]], "sites_fractional": [["Si", 0.0012, 0.5032, 0.6156], ["Si", 0.1689, 0.8352, 0.6152], ["Si", 0.0002, 0.004, 0.6166], ["Si", 0.1682, 0.3354, 0.6161], ["Si", 0.3329, 0.6667, 0.6156], ["Si", 0.3319, 0.1686, 0.6146], ["Si", 0.4993, 0.5007, 0.6159], ["Si", 0.668, 0.8359, 0.6146], ["Si", 0.5005, 0.0025, 0.6141], ["Si", 0.6682, 0.335, 0.614], ["Si", 0.8323, 0.6661, 0.6159], ["Si", 0.8324, 0.1705, 0.6162], ["C", 0.1677, 0.6685, 0.6009], ["C", 0.3331, 0.0026, 0.6006], ["C", 0.1667, 0.1689, 0.6009], ["C", 0.3341, 0.5016, 0.6012], ["C", 0.4986, 0.834, 0.601], ["C", 0.5001, 0.3347, 0.6011], ["C", 0.6659, 0.6666, 0.601], ["C", 0.8348, 0.0039, 0.6012], ["C", 0.6665, 0.1681, 0.6001], ["C", 0.8344, 0.5007, 0.6005], ["C", 0.0006, 0.8356, 0.6021], ["C", 0.0017, 0.336, 0.6018], ["Si", 0.1667, 0.6668, 0.5585], ["Si", 0.333, 0.0004, 0.5582], ["Si", 0.1663, 0.1669, 0.5586], ["Si", 0.3334, 0.5003, 0.5586], ["Si", 0.4994, 0.8331, 0.5585], ["Si", 0.4999, 0.3337, 0.5584], ["Si", 0.6664, 0.6663, 0.5587], ["Si", 0.8339, 0.001, 0.5588], ["Si", 0.6669, 0.1669, 0.5581], ["Si", 0.8337, 0.5001, 0.5584], ["Si", 0.9999, 0.8338, 0.5591], ["Si", 0.0003, 0.3337, 0.559], ["C", 0.1667, 0.5, 0.5441], ["C", 0.3333, 0.8333, 0.5441], ["C", 0.1667, 1.0, 0.5441], ["C", 0.3333, 0.3333, 0.5441], ["C", 0.5, 0.6667, 0.5441], ["C", 0.5, 0.1667, 0.5441], ["C", 0.6667, 0.5, 0.5441], ["C", 0.8333, 0.8333, 0.5441], ["C", 0.6667, 1.0, 0.5441], ["C", 0.8333, 0.3333, 0.5441], ["C", 0.0, 0.6667, 0.5441], ["C", 0.0, 0.1667, 0.5441], ["Si", 0.1667, 0.5, 0.5016], ["Si", 0.3333, 0.8333, 0.5016], ["Si", 0.1667, 1.0, 0.5016], ["Si", 0.3333, 0.3333, 0.5016], ["Si", 0.5, 0.6667, 0.5016], ["Si", 0.5, 0.1667, 0.5016], ["Si", 0.6667, 0.5, 0.5016], ["Si", 0.8333, 0.8333, 0.5016], ["Si", 0.6667, 1.0, 0.5016], ["Si", 0.8333, 0.3333, 0.5016], ["Si", 0.0, 0.6667, 0.5016], ["Si", 0.0, 0.1667, 0.5016], ["C", 0.1667, 0.6667, 0.4875], ["C", 0.3333, 0.0, 0.4875], ["C", 0.1667, 0.1667, 0.4875], ["C", 0.3333, 0.5, 0.4875], ["C", 0.5, 0.8333, 0.4875], ["C", 0.5, 0.3333, 0.4875], ["C", 0.6667, 0.6667, 0.4875], ["C", 0.8333, 0.0, 0.4875], ["C", 0.6667, 0.1667, 0.4875], ["C", 0.8333, 0.5, 0.4875], ["C", 0.0, 0.8333, 0.4875], ["C", 0.0, 0.3333, 0.4875], ["Si", 0.1667, 0.6667, 0.4452], ["Si", 0.3333, 0.0, 0.4452], ["Si", 0.1667, 0.1667, 0.4452], ["Si", 0.3333, 0.5, 0.4452], ["Si", 0.5, 0.8333, 0.4452], ["Si", 0.5, 0.3333, 0.4452], ["Si", 0.6667, 0.6667, 0.4452], ["Si", 0.8333, 0.0, 0.4452], ["Si", 0.6667, 0.1667, 0.4452], ["Si", 0.8333, 0.5, 0.4452], ["Si", 0.0, 0.8333, 0.4452], ["Si", 0.0, 0.3333, 0.4452], ["C", 1.0, 0.5, 0.4312], ["C", 0.1667, 0.8333, 0.4312], ["C", 0.0, 0.0, 0.4312], ["C", 0.1667, 0.3333, 0.4312], ["C", 0.3333, 0.6667, 0.4312], ["C", 0.3333, 0.1667, 0.4312], ["C", 0.5, 0.5, 0.4312], ["C", 0.6667, 0.8333, 0.4312], ["C", 0.5, 1.0, 0.4312], ["C", 0.6667, 0.3333, 0.4312], ["C", 0.8333, 0.6667, 0.4312], ["C", 0.8333, 0.1667, 0.4312], ["Si", 1.0, 0.5, 0.3887], ["Si", 0.1667, 0.8333, 0.3887], ["Si", 0.0, 0.0, 0.3887], ["Si", 0.1667, 0.3333, 0.3887], ["Si", 0.3333, 0.6667, 0.3887], ["Si", 0.3333, 0.1667, 0.3887], ["Si", 0.5, 0.5, 0.3887], ["Si", 0.6667, 0.8333, 0.3887], ["Si", 0.5, 1.0, 0.3887], ["Si", 0.6667, 0.3333, 0.3887], ["Si", 0.8333, 0.6667, 0.3887], ["Si", 0.8333, 0.1667, 0.3887], ["C", 0.1667, 0.6667, 0.3746], ["C", 0.3333, 0.0, 0.3746], ["C", 0.1667, 0.1667, 0.3746], ["C", 0.3333, 0.5, 0.3746], ["C", 0.5, 0.8333, 0.3746], ["C", 0.5, 0.3333, 0.3746], ["C", 0.6667, 0.6667, 0.3746], ["C", 0.8333, 0.0, 0.3746], ["C", 0.6667, 0.1667, 0.3746], ["C", 0.8333, 0.5, 0.3746], ["C", 0.0, 0.8333, 0.3746], ["C", 0.0, 0.3333, 0.3746], ["H", 0.1667, 0.6667, 0.3506], ["H", 0.3333, 0.0, 0.3506], ["H", 0.1667, 0.1667, 0.3506], ["H", 0.3333, 0.5, 0.3506], ["H", 0.5, 0.8333, 0.3506], ["H", 0.5, 0.3333, 0.3506], ["H", 0.6667, 0.6667, 0.3506], ["H", 0.8333, 0.0, 0.3506], ["H", 0.6667, 0.1667, 0.3506], ["H", 0.8333, 0.5, 0.3506], ["H", 0.0, 0.8333, 0.3506], ["H", 0.0, 0.3333, 0.3506], ["Si", 0.9997, 0.4999, 1.0], ["Si", 0.1658, 0.8407, 1.0], ["Si", 0.9968, 0.0023, 0.0002], ["Si", 0.1674, 0.3401, 0.0], ["Si", 0.3321, 0.6679, 0.9999], ["Si", 0.3295, 0.1693, 1.0], ["Si", 0.5008, 0.5005, 0.0004], ["Si", 0.6646, 0.8345, 0.001], ["Si", 0.4994, 0.0011, 0.0002], ["Si", 0.6695, 0.3369, 0.0], ["Si", 0.8338, 0.6718, 0.0001], ["Si", 0.8319, 0.1701, 0.9994], ["C", 0.165, 0.6701, 0.0132], ["C", 0.3343, 0.0043, 0.0139], ["C", 0.1638, 0.1701, 0.0139], ["C", 0.3352, 0.5027, 0.0144], ["C", 0.4983, 0.8344, 0.0143], ["C", 0.5003, 0.3336, 0.0137], ["C", 0.6657, 0.668, 0.0143], ["C", 0.8313, 0.0027, 0.0139], ["C", 0.6654, 0.1686, 0.0139], ["C", 0.8349, 0.5042, 0.0138], ["C", 0.999, 0.8369, 0.0144], ["C", 0.9997, 0.3347, 0.0143], ["Si", 0.1661, 0.6672, 0.0561], ["Si", 0.3338, 0.001, 0.0564], ["Si", 0.1659, 0.1673, 0.0564], ["Si", 0.3338, 0.5005, 0.0565], ["Si", 0.4996, 0.8333, 0.0566], ["Si", 0.5, 0.333, 0.0563], ["Si", 0.6663, 0.6667, 0.0566], ["Si", 0.8332, 0.0009, 0.0564], ["Si", 0.6663, 0.167, 0.0564], ["Si", 0.8339, 0.5009, 0.0564], ["Si", 0.9998, 0.8337, 0.0565], ["Si", 1.0, 0.3332, 0.0565], ["C", 0.1667, 0.5, 0.0705], ["C", 0.3333, 0.8333, 0.0705], ["C", 0.1667, 1.0, 0.0705], ["C", 0.3333, 0.3333, 0.0705], ["C", 0.5, 0.6667, 0.0705], ["C", 0.5, 0.1667, 0.0705], ["C", 0.6667, 0.5, 0.0705], ["C", 0.8333, 0.8333, 0.0705], ["C", 0.6667, 1.0, 0.0705], ["C", 0.8333, 0.3333, 0.0705], ["C", 0.0, 0.6667, 0.0705], ["C", 0.0, 0.1667, 0.0705], ["Si", 0.1667, 0.5, 0.1129], ["Si", 0.3333, 0.8333, 0.1129], ["Si", 0.1667, 1.0, 0.1129], ["Si", 0.3333, 0.3333, 0.1129], ["Si", 0.5, 0.6667, 0.1129], ["Si", 0.5, 0.1667, 0.1129], ["Si", 0.6667, 0.5, 0.1129], ["Si", 0.8333, 0.8333, 0.1129], ["Si", 0.6667, 1.0, 0.1129], ["Si", 0.8333, 0.3333, 0.1129], ["Si", 0.0, 0.6667, 0.1129], ["Si", 0.0, 0.1667, 0.1129], ["C", 0.1667, 0.6667, 0.1271], ["C", 0.3333, 0.0, 0.1271], ["C", 0.1667, 0.1667, 0.1271], ["C", 0.3333, 0.5, 0.1271], ["C", 0.5, 0.8333, 0.1271], ["C", 0.5, 0.3333, 0.1271], ["C", 0.6667, 0.6667, 0.1271], ["C", 0.8333, 0.0, 0.1271], ["C", 0.6667, 0.1667, 0.1271], ["C", 0.8333, 0.5, 0.1271], ["C", 0.0, 0.8333, 0.1271], ["C", 0.0, 0.3333, 0.1271], ["Si", 0.1667, 0.6667, 0.1694], ["Si", 0.3333, 0.0, 0.1694], ["Si", 0.1667, 0.1667, 0.1694], ["Si", 0.3333, 0.5, 0.1694], ["Si", 0.5, 0.8333, 0.1694], ["Si", 0.5, 0.3333, 0.1694], ["Si", 0.6667, 0.6667, 0.1694], ["Si", 0.8333, 0.0, 0.1694], ["Si", 0.6667, 0.1667, 0.1694], ["Si", 0.8333, 0.5, 0.1694], ["Si", 0.0, 0.8333, 0.1694], ["Si", 0.0, 0.3333, 0.1694], ["C", 1.0, 0.5, 0.1834], ["C", 0.1667, 0.8333, 0.1834], ["C", 0.0, 0.0, 0.1834], ["C", 0.1667, 0.3333, 0.1834], ["C", 0.3333, 0.6667, 0.1834], ["C", 0.3333, 0.1667, 0.1834], ["C", 0.5, 0.5, 0.1834], ["C", 0.6667, 0.8333, 0.1834], ["C", 0.5, 1.0, 0.1834], ["C", 0.6667, 0.3333, 0.1834], ["C", 0.8333, 0.6667, 0.1834], ["C", 0.8333, 0.1667, 0.1834], ["Si", 1.0, 0.5, 0.2259], ["Si", 0.1667, 0.8333, 0.2259], ["Si", 0.0, 0.0, 0.2259], ["Si", 0.1667, 0.3333, 0.2259], ["Si", 0.3333, 0.6667, 0.2259], ["Si", 0.3333, 0.1667, 0.2259], ["Si", 0.5, 0.5, 0.2259], ["Si", 0.6667, 0.8333, 0.2259], ["Si", 0.5, 1.0, 0.2259], ["Si", 0.6667, 0.3333, 0.2259], ["Si", 0.8333, 0.6667, 0.2259], ["Si", 0.8333, 0.1667, 0.2259], ["C", 0.1667, 0.6667, 0.24], ["C", 0.3333, 0.0, 0.24], ["C", 0.1667, 0.1667, 0.24], ["C", 0.3333, 0.5, 0.24], ["C", 0.5, 0.8333, 0.24], ["C", 0.5, 0.3333, 0.24], ["C", 0.6667, 0.6667, 0.24], ["C", 0.8333, 0.0, 0.24], ["C", 0.6667, 0.1667, 0.24], ["C", 0.8333, 0.5, 0.24], ["C", 0.0, 0.8333, 0.24], ["C", 0.0, 0.3333, 0.24], ["H", 0.1667, 0.6667, 0.264], ["H", 0.3333, 0.0, 0.264], ["H", 0.1667, 0.1667, 0.264], ["H", 0.3333, 0.5, 0.264], ["H", 0.5, 0.8333, 0.264], ["H", 0.5, 0.3333, 0.264], ["H", 0.6667, 0.6667, 0.264], ["H", 0.8333, 0.0, 0.264], ["H", 0.6667, 0.1667, 0.264], ["H", 0.8333, 0.5, 0.264], ["H", 0.0, 0.8333, 0.264], ["H", 0.0, 0.3333, 0.264], ["O", 0.1929, 0.8396, 0.6521], ["O", 0.7979, 0.9921, 0.8062], ["O", 0.9843, 0.8997, 0.9142], ["O", 0.0699, 0.4152, 0.9071], ["O", 0.3821, 0.0057, 0.7556], ["Ga", 0.1495, 0.3675, 0.8048], ["Ga", 0.8103, 0.1013, 0.889], ["Ga", 0.7824, 0.6084, 0.8445], ["O", 0.0039, 0.6694, 0.698], ["O", 0.6341, 0.336, 0.7661], ["O", 0.8054, 0.587, 0.7482], ["O", 0.542, 0.3515, 0.9127], ["Ga", 0.6846, 0.5101, 0.9392], ["Ga", 0.3055, 0.8639, 0.9358], ["O", 0.0483, 0.85, 0.7477], ["Ga", 0.9781, 0.6888, 0.7747], ["O", 0.1435, 0.9531, 0.8508], ["Ga", 0.6873, 0.3326, 0.8888], ["O", 0.9655, 0.3124, 0.8152], ["O", 0.0036, 0.5302, 0.7589], ["O", 0.347, 0.4851, 0.9098], ["O", 0.5666, 0.5934, 0.7561], ["O", 0.0553, 0.1979, 0.7122], ["Ga", 0.3761, 0.7792, 0.8761], ["O", 0.1155, 0.7608, 0.8036], ["O", 0.1819, 0.6699, 0.8649], ["O", 0.2091, 0.2032, 0.9145], ["O", 0.1836, 0.3681, 0.9629], ["O", 0.6683, 0.8409, 0.964], ["O", 0.2545, 0.4519, 0.8411], ["Ga", 0.1719, 0.551, 0.7441], ["Ga", 0.1757, 0.3393, 0.8836], ["Ga", 0.7266, 0.0735, 0.7778], ["Ga", 0.6715, 0.6258, 0.7196], ["O", 0.2869, 0.1892, 0.7585], ["Al", 0.9952, 0.8253, 0.7081], ["O", 0.8035, 0.8082, 0.8541], ["O", 0.8235, 0.6796, 0.9634], ["Al", 0.2323, 0.1228, 0.8319], ["O", 0.9878, 0.1625, 0.8701], ["O", 0.4036, 0.1596, 0.8173], ["Ga", 0.4995, 0.3363, 0.6788], ["O", 0.8202, 0.1789, 0.9631], ["Ga", 0.3319, 0.3508, 0.9418], ["Ga", 0.4497, 0.5534, 0.8321], ["O", 0.1214, 0.1735, 0.8137], ["Ga", 0.4271, 0.8814, 0.7356], ["O", 0.3738, 0.895, 0.8451], ["Al", 0.1759, 0.8007, 0.8389], ["O", 0.4575, 0.865, 0.9132], ["O", 0.3388, 0.709, 0.7586], ["Ga", 0.2303, 0.2959, 0.7364], ["Ga", 0.6593, 0.1636, 0.6743], ["O", 0.1789, 0.3357, 0.653], ["Ga", 0.4813, 0.1675, 0.779], ["O", 0.7484, 0.213, 0.9088], ["Ga", 0.9763, 0.8668, 0.8743], ["Ga", 0.1693, 0.6711, 0.6782], ["O", 0.569, 0.5221, 0.8605], ["Ga", 0.6903, 0.862, 0.6889], ["O", 0.7113, 0.4058, 0.8495], ["O", 0.6663, 0.4756, 0.6988], ["O", 0.4828, 0.4831, 0.653], ["O", 0.4987, 0.9858, 0.963], ["Al", 0.171, 0.5253, 0.9407], ["O", 0.4968, 0.1666, 0.6953], ["O", 0.3201, 0.6527, 0.6529], ["Ga", 0.3372, 0.0021, 0.6759], ["Ga", 0.6757, 0.859, 0.8368], ["O", 0.0086, 0.0186, 0.6531], ["Al", 0.5125, 0.3331, 0.8415], ["O", 0.322, 0.8493, 0.7017], ["O", 0.8359, 0.2238, 0.753], ["O", 0.2807, 0.0049, 0.9152], ["O", 0.669, 0.3366, 0.6515], ["O", 0.8198, 0.1826, 0.6521], ["Ga", 0.03, 0.5838, 0.8932], ["O", 0.6798, 0.0212, 0.8567], ["O", 0.9894, 0.9916, 0.9633], ["Ga", 0.5393, 0.0662, 0.8394], ["O", 0.9518, 0.6799, 0.8682], ["Ga", 0.5326, 0.6022, 0.8941], ["O", 0.5182, 0.1775, 0.8696], ["O", 0.5039, 0.4843, 0.9633], ["O", 0.6895, 0.6688, 0.9181], ["O", 0.5339, 0.6818, 0.7029], ["O", 0.0046, 0.5204, 0.6525], ["Ga", 0.8418, 0.5157, 0.6756], ["Al", 0.1443, 0.0224, 0.9376], ["Ga", 0.2229, 0.0136, 0.7413], ["O", 0.8406, 0.478, 0.9147], ["O", 0.6014, 0.1065, 0.8007], ["O", 0.4996, 0.4331, 0.8093], ["O", 0.9991, 0.4755, 0.963], ["Al", 0.6105, 0.9415, 0.939], ["O", 0.8219, 0.8142, 0.708], ["Al", 0.838, 0.3331, 0.9413], ["O", 0.3203, 0.6608, 0.9637], ["Ga", 0.3723, 0.1808, 0.8958], ["O", 0.7067, 0.0378, 0.701], ["O", 0.3404, 0.3546, 0.7009], ["Ga", 0.9412, 0.1418, 0.8282], ["Ga", 0.1471, 0.1714, 0.6755], ["O", 0.6645, 0.8345, 0.65], ["O", 0.6958, 0.3559, 0.963], ["O", 0.6013, 0.9108, 0.7545], ["Ga", 0.8119, 0.404, 0.7428], ["O", 0.1734, 0.872, 0.9638], ["O", 0.4997, 0.0144, 0.6509], ["Ga", 0.8813, 0.1992, 0.7133], ["O", 0.3271, 0.1677, 0.6527], ["O", 0.1663, 0.0046, 0.7003], ["Al", 0.8206, 0.8426, 0.9372], ["O", 0.2054, 0.5422, 0.704], ["Ga", 0.6524, 0.5122, 0.7798], ["Ga", 0.364, 0.5358, 0.6803], ["O", 0.5053, 0.7191, 0.8665], ["O", 0.826, 0.3427, 0.7032], ["O", 0.8281, 0.6534, 0.6518], ["O", 0.7591, 0.9595, 0.9171], ["O", 0.5361, 0.7243, 0.8101], ["O", 0.3062, 0.1734, 0.9635], ["O", 0.8097, 0.6318, 0.8041], ["Ga", 0.5135, 0.7212, 0.7686], ["O", 0.2082, 0.4139, 0.7649], ["O", 0.3263, 0.2554, 0.8613], ["O", 0.167, 0.6782, 0.9231]]}, "structure_after_r2scan": {"lattice_angstrom": [[9.228, 5.328, 0.0], [-9.228, 5.328, 0.0], [0.0, 0.0, 44.591]], "sites_fractional": [["Si", 0.0009, 0.5009, 0.6148], ["Si", 0.1692, 0.8327, 0.6148], ["Si", 0.0004, 0.0018, 0.6161], ["Si", 0.1685, 0.334, 0.6154], ["Si", 0.3329, 0.6644, 0.6149], ["Si", 0.3319, 0.1661, 0.6141], ["Si", 0.4996, 0.4986, 0.6152], ["Si", 0.6678, 0.8337, 0.6142], ["Si", 0.5005, 0.0002, 0.6135], ["Si", 0.6681, 0.3328, 0.6133], ["Si", 0.8324, 0.6643, 0.6155], ["Si", 0.8321, 0.1679, 0.6156], ["C", 0.1676, 0.6663, 0.6006], ["C", 0.333, 0.0005, 0.6004], ["C", 0.1669, 0.1672, 0.6007], ["C", 0.3345, 0.5, 0.6008], ["C", 0.4987, 0.8322, 0.6008], ["C", 0.5001, 0.3325, 0.6009], ["C", 0.6662, 0.6652, 0.6009], ["C", 0.8346, 0.0018, 0.6011], ["C", 0.6665, 0.1663, 0.5998], ["C", 0.8341, 0.499, 0.6002], ["C", 0.0009, 0.8337, 0.6021], ["C", 0.0015, 0.3338, 0.6016], ["Si", 0.1667, 0.6665, 0.5583], ["Si", 0.3329, 0.0001, 0.5581], ["Si", 0.1663, 0.1666, 0.5584], ["Si", 0.3336, 0.5001, 0.5584], ["Si", 0.4994, 0.8328, 0.5583], ["Si", 0.4999, 0.3332, 0.5582], ["Si", 0.6664, 0.6661, 0.5586], ["Si", 0.8339, 0.0006, 0.5587], ["Si", 0.6669, 0.1665, 0.558], ["Si", 0.8336, 0.4998, 0.5582], ["Si", 1.0, 0.8335, 0.559], ["Si", 0.0002, 0.3332, 0.5588], ["C", 0.1667, 0.5, 0.5441], ["C", 0.3333, 0.8333, 0.5441], ["C", 0.1667, 1.0, 0.5441], ["C", 0.3333, 0.3333, 0.5441], ["C", 0.5, 0.6667, 0.5441], ["C", 0.5, 0.1667, 0.5441], ["C", 0.6667, 0.5, 0.5441], ["C", 0.8333, 0.8333, 0.5441], ["C", 0.6667, 1.0, 0.5441], ["C", 0.8333, 0.3333, 0.5441], ["C", 0.0, 0.6667, 0.5441], ["C", 0.0, 0.1667, 0.5441], ["Si", 0.1667, 0.5, 0.5016], ["Si", 0.3333, 0.8333, 0.5016], ["Si", 0.1667, 1.0, 0.5016], ["Si", 0.3333, 0.3333, 0.5016], ["Si", 0.5, 0.6667, 0.5016], ["Si", 0.5, 0.1667, 0.5016], ["Si", 0.6667, 0.5, 0.5016], ["Si", 0.8333, 0.8333, 0.5016], ["Si", 0.6667, 1.0, 0.5016], ["Si", 0.8333, 0.3333, 0.5016], ["Si", 0.0, 0.6667, 0.5016], ["Si", 0.0, 0.1667, 0.5016], ["C", 0.1667, 0.6667, 0.4875], ["C", 0.3333, 0.0, 0.4875], ["C", 0.1667, 0.1667, 0.4875], ["C", 0.3333, 0.5, 0.4875], ["C", 0.5, 0.8333, 0.4875], ["C", 0.5, 0.3333, 0.4875], ["C", 0.6667, 0.6667, 0.4875], ["C", 0.8333, 0.0, 0.4875], ["C", 0.6667, 0.1667, 0.4875], ["C", 0.8333, 0.5, 0.4875], ["C", 0.0, 0.8333, 0.4875], ["C", 0.0, 0.3333, 0.4875], ["Si", 0.1667, 0.6667, 0.4452], ["Si", 0.3333, 0.0, 0.4452], ["Si", 0.1667, 0.1667, 0.4452], ["Si", 0.3333, 0.5, 0.4452], ["Si", 0.5, 0.8333, 0.4452], ["Si", 0.5, 0.3333, 0.4452], ["Si", 0.6667, 0.6667, 0.4452], ["Si", 0.8333, 0.0, 0.4452], ["Si", 0.6667, 0.1667, 0.4452], ["Si", 0.8333, 0.5, 0.4452], ["Si", 0.0, 0.8333, 0.4452], ["Si", 0.0, 0.3333, 0.4452], ["C", 1.0, 0.5, 0.4312], ["C", 0.1667, 0.8333, 0.4312], ["C", 0.0, 0.0, 0.4312], ["C", 0.1667, 0.3333, 0.4312], ["C", 0.3333, 0.6667, 0.4312], ["C", 0.3333, 0.1667, 0.4312], ["C", 0.5, 0.5, 0.4312], ["C", 0.6667, 0.8333, 0.4312], ["C", 0.5, 1.0, 0.4312], ["C", 0.6667, 0.3333, 0.4312], ["C", 0.8333, 0.6667, 0.4312], ["C", 0.8333, 0.1667, 0.4312], ["Si", 1.0, 0.5, 0.3887], ["Si", 0.1667, 0.8333, 0.3887], ["Si", 0.0, 0.0, 0.3887], ["Si", 0.1667, 0.3333, 0.3887], ["Si", 0.3333, 0.6667, 0.3887], ["Si", 0.3333, 0.1667, 0.3887], ["Si", 0.5, 0.5, 0.3887], ["Si", 0.6667, 0.8333, 0.3887], ["Si", 0.5, 1.0, 0.3887], ["Si", 0.6667, 0.3333, 0.3887], ["Si", 0.8333, 0.6667, 0.3887], ["Si", 0.8333, 0.1667, 0.3887], ["C", 0.1667, 0.6667, 0.3746], ["C", 0.3333, 0.0, 0.3746], ["C", 0.1667, 0.1667, 0.3746], ["C", 0.3333, 0.5, 0.3746], ["C", 0.5, 0.8333, 0.3746], ["C", 0.5, 0.3333, 0.3746], ["C", 0.6667, 0.6667, 0.3746], ["C", 0.8333, 0.0, 0.3746], ["C", 0.6667, 0.1667, 0.3746], ["C", 0.8333, 0.5, 0.3746], ["C", 0.0, 0.8333, 0.3746], ["C", 0.0, 0.3333, 0.3746], ["H", 0.1667, 0.6667, 0.3506], ["H", 0.3333, 0.0, 0.3506], ["H", 0.1667, 0.1667, 0.3506], ["H", 0.3333, 0.5, 0.3506], ["H", 0.5, 0.8333, 0.3506], ["H", 0.5, 0.3333, 0.3506], ["H", 0.6667, 0.6667, 0.3506], ["H", 0.8333, 0.0, 0.3506], ["H", 0.6667, 0.1667, 0.3506], ["H", 0.8333, 0.5, 0.3506], ["H", 0.0, 0.8333, 0.3506], ["H", 0.0, 0.3333, 0.3506], ["Si", 0.999, 0.4966, 0.9999], ["Si", 0.1657, 0.8376, 0.9998], ["Si", 0.9968, 0.9988, 0.9998], ["Si", 0.1673, 0.3371, 0.9998], ["Si", 0.332, 0.6652, 0.9997], ["Si", 0.3295, 0.166, 0.9998], ["Si", 0.5008, 0.4974, 0.9999], ["Si", 0.6648, 0.831, 0.0008], ["Si", 0.4997, 0.9977, 0.9998], ["Si", 0.6688, 0.3335, 0.0001], ["Si", 0.8338, 0.6687, 1.0], ["Si", 0.8316, 0.1664, 0.9994], ["C", 0.1646, 0.6674, 0.013], ["C", 0.3346, 0.0014, 0.0136], ["C", 0.1636, 0.1674, 0.0135], ["C", 0.3352, 0.5003, 0.014], ["C", 0.4985, 0.8315, 0.014], ["C", 0.4999, 0.3309, 0.0135], ["C", 0.6656, 0.665, 0.014], ["C", 0.8315, 0.9997, 0.0136], ["C", 0.6651, 0.1656, 0.0137], ["C", 0.8345, 0.5013, 0.0136], ["C", 0.9991, 0.8342, 0.0142], ["C", 0.9995, 0.3319, 0.0142], ["Si", 0.1659, 0.6668, 0.056], ["Si", 0.334, 0.0005, 0.0562], ["Si", 0.1656, 0.1668, 0.0562], ["Si", 0.334, 0.5001, 0.0564], ["Si", 0.4995, 0.8327, 0.0564], ["Si", 0.4999, 0.3324, 0.0563], ["Si", 0.6661, 0.6661, 0.0565], ["Si", 0.8333, 0.0003, 0.0563], ["Si", 0.666, 0.1663, 0.0563], ["Si", 0.8339, 0.5006, 0.0563], ["Si", 0.9998, 0.8332, 0.0565], ["Si", 1.0, 0.3326, 0.0564], ["C", 0.1667, 0.5, 0.0705], ["C", 0.3333, 0.8333, 0.0705], ["C", 0.1667, 1.0, 0.0705], ["C", 0.3333, 0.3333, 0.0705], ["C", 0.5, 0.6667, 0.0705], ["C", 0.5, 0.1667, 0.0705], ["C", 0.6667, 0.5, 0.0705], ["C", 0.8333, 0.8333, 0.0705], ["C", 0.6667, 1.0, 0.0705], ["C", 0.8333, 0.3333, 0.0705], ["C", 0.0, 0.6667, 0.0705], ["C", 0.0, 0.1667, 0.0705], ["Si", 0.1667, 0.5, 0.1129], ["Si", 0.3333, 0.8333, 0.1129], ["Si", 0.1667, 1.0, 0.1129], ["Si", 0.3333, 0.3333, 0.1129], ["Si", 0.5, 0.6667, 0.1129], ["Si", 0.5, 0.1667, 0.1129], ["Si", 0.6667, 0.5, 0.1129], ["Si", 0.8333, 0.8333, 0.1129], ["Si", 0.6667, 1.0, 0.1129], ["Si", 0.8333, 0.3333, 0.1129], ["Si", 0.0, 0.6667, 0.1129], ["Si", 0.0, 0.1667, 0.1129], ["C", 0.1667, 0.6667, 0.1271], ["C", 0.3333, 0.0, 0.1271], ["C", 0.1667, 0.1667, 0.1271], ["C", 0.3333, 0.5, 0.1271], ["C", 0.5, 0.8333, 0.1271], ["C", 0.5, 0.3333, 0.1271], ["C", 0.6667, 0.6667, 0.1271], ["C", 0.8333, 0.0, 0.1271], ["C", 0.6667, 0.1667, 0.1271], ["C", 0.8333, 0.5, 0.1271], ["C", 0.0, 0.8333, 0.1271], ["C", 0.0, 0.3333, 0.1271], ["Si", 0.1667, 0.6667, 0.1694], ["Si", 0.3333, 0.0, 0.1694], ["Si", 0.1667, 0.1667, 0.1694], ["Si", 0.3333, 0.5, 0.1694], ["Si", 0.5, 0.8333, 0.1694], ["Si", 0.5, 0.3333, 0.1694], ["Si", 0.6667, 0.6667, 0.1694], ["Si", 0.8333, 0.0, 0.1694], ["Si", 0.6667, 0.1667, 0.1694], ["Si", 0.8333, 0.5, 0.1694], ["Si", 0.0, 0.8333, 0.1694], ["Si", 0.0, 0.3333, 0.1694], ["C", 1.0, 0.5, 0.1834], ["C", 0.1667, 0.8333, 0.1834], ["C", 0.0, 0.0, 0.1834], ["C", 0.1667, 0.3333, 0.1834], ["C", 0.3333, 0.6667, 0.1834], ["C", 0.3333, 0.1667, 0.1834], ["C", 0.5, 0.5, 0.1834], ["C", 0.6667, 0.8333, 0.1834], ["C", 0.5, 1.0, 0.1834], ["C", 0.6667, 0.3333, 0.1834], ["C", 0.8333, 0.6667, 0.1834], ["C", 0.8333, 0.1667, 0.1834], ["Si", 1.0, 0.5, 0.2259], ["Si", 0.1667, 0.8333, 0.2259], ["Si", 0.0, 0.0, 0.2259], ["Si", 0.1667, 0.3333, 0.2259], ["Si", 0.3333, 0.6667, 0.2259], ["Si", 0.3333, 0.1667, 0.2259], ["Si", 0.5, 0.5, 0.2259], ["Si", 0.6667, 0.8333, 0.2259], ["Si", 0.5, 1.0, 0.2259], ["Si", 0.6667, 0.3333, 0.2259], ["Si", 0.8333, 0.6667, 0.2259], ["Si", 0.8333, 0.1667, 0.2259], ["C", 0.1667, 0.6667, 0.24], ["C", 0.3333, 0.0, 0.24], ["C", 0.1667, 0.1667, 0.24], ["C", 0.3333, 0.5, 0.24], ["C", 0.5, 0.8333, 0.24], ["C", 0.5, 0.3333, 0.24], ["C", 0.6667, 0.6667, 0.24], ["C", 0.8333, 0.0, 0.24], ["C", 0.6667, 0.1667, 0.24], ["C", 0.8333, 0.5, 0.24], ["C", 0.0, 0.8333, 0.24], ["C", 0.0, 0.3333, 0.24], ["H", 0.1667, 0.6667, 0.264], ["H", 0.3333, 0.0, 0.264], ["H", 0.1667, 0.1667, 0.264], ["H", 0.3333, 0.5, 0.264], ["H", 0.5, 0.8333, 0.264], ["H", 0.5, 0.3333, 0.264], ["H", 0.6667, 0.6667, 0.264], ["H", 0.8333, 0.0, 0.264], ["H", 0.6667, 0.1667, 0.264], ["H", 0.8333, 0.5, 0.264], ["H", 0.0, 0.8333, 0.264], ["H", 0.0, 0.3333, 0.264], ["O", 0.1948, 0.8345, 0.6517], ["O", 0.802, 0.9772, 0.806], ["O", 0.9878, 0.8898, 0.914], ["O", 0.077, 0.4124, 0.9065], ["O", 0.3876, 0.9944, 0.7549], ["Ga", 0.1539, 0.3487, 0.8037], ["Ga", 0.8168, 0.0934, 0.8894], ["Ga", 0.7857, 0.594, 0.8438], ["O", 0.0048, 0.6617, 0.6972], ["O", 0.6363, 0.322, 0.7654], ["O", 0.8084, 0.5734, 0.7476], ["O", 0.5466, 0.344, 0.9117], ["Ga", 0.6858, 0.5026, 0.9392], ["Ga", 0.3091, 0.8563, 0.9362], ["O", 0.051, 0.8374, 0.7474], ["Ga", 0.9813, 0.6758, 0.7741], ["O", 0.1487, 0.9358, 0.8505], ["Ga", 0.6907, 0.3223, 0.8884], ["O", 0.968, 0.2923, 0.8128], ["O", 0.0083, 0.5189, 0.758], ["O", 0.3518, 0.4726, 0.9083], ["O", 0.5712, 0.584, 0.7559], ["O", 0.056, 0.1884, 0.7111], ["Ga", 0.3799, 0.7674, 0.8762], ["O", 0.1219, 0.7491, 0.8026], ["O", 0.1864, 0.6606, 0.8643], ["O", 0.2111, 0.1948, 0.914], ["O", 0.1833, 0.3644, 0.9624], ["O", 0.6683, 0.8329, 0.9636], ["O", 0.258, 0.4373, 0.8399], ["Ga", 0.1764, 0.5393, 0.7434], ["Ga", 0.1789, 0.3307, 0.8838], ["Ga", 0.7348, 0.0633, 0.7778], ["Ga", 0.6709, 0.6169, 0.7189], ["O", 0.287, 0.1761, 0.7576], ["Al", 0.9972, 0.817, 0.708], ["O", 0.8116, 0.7972, 0.8533], ["O", 0.825, 0.6746, 0.963], ["Al", 0.2368, 0.1069, 0.832], ["O", 0.9936, 0.1589, 0.8701], ["O", 0.4073, 0.1454, 0.8167], ["Ga", 0.5007, 0.3294, 0.6778], ["O", 0.82, 0.1726, 0.9629], ["Ga", 0.3299, 0.343, 0.9418], ["Ga", 0.4534, 0.5396, 0.8315], ["O", 0.1241, 0.1549, 0.8135], ["Ga", 0.4335, 0.8707, 0.7347], ["O", 0.3839, 0.8817, 0.844], ["Al", 0.1879, 0.7907, 0.8375], ["O", 0.461, 0.8573, 0.9128], ["O", 0.3446, 0.6971, 0.7572], ["Ga", 0.2299, 0.2807, 0.7353], ["Ga", 0.6597, 0.1577, 0.6738], ["O", 0.1817, 0.3352, 0.6524], ["Ga", 0.4875, 0.1528, 0.7789], ["O", 0.7531, 0.2048, 0.9086], ["Ga", 0.9811, 0.8499, 0.8745], ["Ga", 0.1698, 0.664, 0.6773], ["O", 0.5744, 0.5113, 0.8596], ["Ga", 0.6907, 0.852, 0.6884], ["O", 0.7137, 0.3907, 0.8487], ["O", 0.6665, 0.4689, 0.698], ["O", 0.4827, 0.4778, 0.6524], ["O", 0.4998, 0.9796, 0.9624], ["Al", 0.1681, 0.5197, 0.9413], ["O", 0.4976, 0.1603, 0.6947], ["O", 0.3187, 0.6471, 0.6523], ["Ga", 0.3381, 0.9945, 0.6756], ["Ga", 0.6808, 0.8459, 0.837], ["O", 0.0102, 0.0169, 0.6527], ["Al", 0.5154, 0.319, 0.8408], ["O", 0.3263, 0.8411, 0.7011], ["O", 0.8376, 0.2114, 0.7521], ["O", 0.2838, 0.9963, 0.915], ["O", 0.6687, 0.3327, 0.6511], ["O", 0.8195, 0.1785, 0.6517], ["Ga", 0.0336, 0.5739, 0.8929], ["O", 0.6907, 0.0127, 0.8564], ["O", 0.9902, 0.9855, 0.9627], ["Ga", 0.5481, 0.0555, 0.8396], ["O", 0.9492, 0.6617, 0.8687], ["Ga", 0.5376, 0.5898, 0.8934], ["O", 0.5221, 0.164, 0.8696], ["O", 0.5038, 0.4789, 0.9626], ["O", 0.6949, 0.6605, 0.9171], ["O", 0.5338, 0.6713, 0.702], ["O", 0.0035, 0.5159, 0.6518], ["Ga", 0.842, 0.5115, 0.6746], ["Al", 0.1469, 0.0126, 0.9379], ["Ga", 0.2268, 0.0005, 0.741], ["O", 0.8414, 0.4675, 0.9146], ["O", 0.6087, 0.0952, 0.8008], ["O", 0.5031, 0.4194, 0.8086], ["O", 0.9974, 0.4702, 0.9628], ["Al", 0.6129, 0.9332, 0.9389], ["O", 0.8231, 0.805, 0.7077], ["Al", 0.8348, 0.3251, 0.9419], ["O", 0.3193, 0.6579, 0.9633], ["Ga", 0.3767, 0.1722, 0.896], ["O", 0.7056, 0.0276, 0.7002], ["O", 0.3384, 0.3428, 0.6998], ["Ga", 0.9448, 0.126, 0.8283], ["Ga", 0.1516, 0.1698, 0.6742], ["O", 0.6626, 0.8313, 0.6497], ["O", 0.6939, 0.349, 0.9629], ["O", 0.6073, 0.9005, 0.7545], ["Ga", 0.8155, 0.3914, 0.7425], ["O", 0.1735, 0.8666, 0.9633], ["O", 0.4999, 0.0116, 0.6504], ["Ga", 0.8811, 0.1883, 0.7123], ["O", 0.3272, 0.1636, 0.6524], ["O", 0.1685, 0.9929, 0.7002], ["Al", 0.8241, 0.8339, 0.9374], ["O", 0.2051, 0.5324, 0.703], ["Ga", 0.656, 0.499, 0.7789], ["Ga", 0.3606, 0.5255, 0.6788], ["O", 0.5102, 0.7086, 0.8664], ["O", 0.8258, 0.3316, 0.7027], ["O", 0.8276, 0.6496, 0.6514], ["O", 0.7623, 0.9504, 0.917], ["O", 0.5417, 0.7114, 0.8101], ["O", 0.3067, 0.1678, 0.9631], ["O", 0.8134, 0.617, 0.8036], ["Ga", 0.5183, 0.7116, 0.7687], ["O", 0.2103, 0.3998, 0.7639], ["O", 0.3319, 0.2417, 0.8607], ["O", 0.1682, 0.6729, 0.9227]]}, "definitions": "The barrier for holes is the channel's valence edge less the insulator's, and that for electrons is the insulator's conduction edge less the channel's. By our own rule, the glass's valence edge passes over one filled level for every 20 anions, which in oxides usually puts it 0.2 to 0.7 eV under the highest, and with nitrogen can put it further. Its conduction edge passes over up to as many empty levels that are spread over fewer than ten atoms.", "run_times": ["r²SCAN and HSE06 on the channel's crystal (8 atoms): 8 s on 16 vCPUs (Intel Xeon).", "melt, quench and vibrations of the glass with PET-MAD, 6 runs (125 atoms): 2,249 to 2,821 s each on 4 vCPUs (AMD EPYC).", "r²SCAN relaxation of the glass in the DFT code, 6 runs (125 atoms): 115 to 425 s each on 16 vCPUs (AMD EPYC, Intel Xeon).", "levels of the glass in the DFT code, once with HSE06 and twice with dielectric-dependent PBE0, 6 runs (125 atoms): 427 to 849 s each on 16 vCPUs (AMD EPYC, Intel Xeon).", "melt and quench of the insulator on the channel with PET-MAD, 10 runs (295 atoms): 1,095 to 3,168 s each on 16 vCPUs (AMD EPYC, Intel Xeon).", "r²SCAN relaxation of the stack in the DFT code, 10 runs (391 atoms): 249 to 512 s each on 16 vCPUs (Intel Xeon)."]}